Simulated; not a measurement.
{"formula": "Li3NdSb2", "space_group": "P-3m1", "property": "Seebeck coefficient against doping and temperature", "of": {"carriers": "holes"}, "method": {"name": "Boltzmann equation at a constant relaxation time, on r²SCAN's bands with spin–orbit coupling", "program": "VASP 6.6.1 and BoltzTraP2 26.3.1", "known_error": "In our tests on six undoped semimetals at 300 K, it had the wrong sign in four, and missed the measured coefficients by 9 to 177 μV/K. In later tests with our DFT code on ScAs and WSi₂, whose bands overlap by over 1 eV, it had the right signs, and missed their small coefficients by up to 7 μV/K. Our only test on a doped crystal whose bands overlap by over 0.1 eV in r²SCAN was Cu₃SbSe₄, which is really a semiconductor, and there it missed measured coefficients by up to 340 μV/K."}, "notes": ["The bands are VASP's, with its own PAW files, since our DFT code can't give spin–orbit coupling with the PAW files that we made to hold 4f in the core. So their gap without the coupling can differ from the ground state's.", "BoltzTraP2 interpolated the bands from 468 k-points that symmetry leaves distinct, and misses further points near the edges by about 1 meV.", "Each mass is that of one parabolic band with as many holes and the same conductivity or Seebeck coefficient. Those are of the holes alone, and count the undoped crystal's own among them.", "The values without an axis are for grains of all orientations side by side.", "While one sign of carrier conducts, the coefficient depends on how the relaxation time changes with energy, and not on its length. The second set of values has scattering in proportion to the density of states, which in doped crystals missed measurements by more, nearly always falling short, and sometimes had the wrong sign. Among undoped semimetals it had the measured sign in CoSi, NbP, NbAs, TaAs and ScAs, but on r²SCAN's bands not in Fe₂VAl.", "Doping only moves the Fermi level in the static crystal's bands, which is crude at 10²¹ per cm³. Phonon drag and polarons are left out, and whether the crystal can be so doped or so heated isn't calculated.", "The remaining notes are on the crystal's structure and ground state.", "Nd is calculated as trivalent, with its 4f electrons held in the core, so their moment and levels are left out. Its PAW file is pslibrary's, regenerated with an added f projector that was set by agreement with VASP.", "The ground state's values with spin–orbit coupling are our DFT code's without it, plus the changes that VASP finds in r²SCAN, since our DFT code can't add it with our PAW files that hold 4f electrons in the core."], "caution": "Some of these results are doubtful; see the notes after them.", "structure": {"cell": {"a": 4.592, "c": 7.353}, "sites": [["Li", "1a", 0, 0, 0], ["Li", "2d", "1/3", "2/3", 0.1451], ["Nd", "1b", 0, 0, 0.5], ["Sb", "2d", "1/3", "2/3", 0.7556]], "relaxed_in": "r²SCAN", "starting_structure": "a calculated one from the Materials Project"}, "values": {"net_doping_per_cm3": [1e+18, 1e+19, 1e+20, 1e+21], "seebeck_coefficient_microvolt_per_K": {"300 K": [-37, -29, 48, 21], "600 K": [-35, -27, 53, 43], "900 K": [-30, -24, 39, 66]}, "seebeck_coefficient_with_scattering_by_density_of_states_microvolt_per_K": {"300 K": [35, 40, 18, 1], "600 K": [36, 38, 36, 4], "900 K": [37, 37, 41, 9]}, "seebeck_coefficient_by_axis_microvolt_per_K": {"a": {"300 K": [-85, -77, 62, 24], "600 K": [-87, -78, 46, 49], "900 K": [-80, -72, 14, 73]}, "c": {"300 K": [16, 21, 38, 17], "600 K": [34, 38, 60, 34], "900 K": [50, 52, 71, 53]}}, "conductivity_over_relaxation_time_1e18_per_ohm_m_s": {"300 K": [7.1, 6.9, 9.5, 63], "600 K": [10, 9.9, 11, 62], "900 K": [14, 14, 15, 62]}, "conductivity_over_relaxation_time_by_axis_1e18_per_ohm_m_s": {"a": {"300 K": [5.7, 5.2, 5.9, 60], "600 K": [8.6, 8.3, 8.2, 59], "900 K": [13, 13, 12, 59]}, "c": {"300 K": [10, 10, 17, 69], "600 K": [13, 13, 17, 68], "900 K": [16, 17, 20, 67]}}, "undoped_seebeck_coefficient_microvolt_per_K": {"300 K": -38, "600 K": -36, "900 K": -31}, "undoped_seebeck_coefficient_with_scattering_by_density_of_states_microvolt_per_K": {"300 K": 35, "600 K": 36, "900 K": 37}, "undoped_seebeck_coefficient_by_axis_microvolt_per_K": {"a": {"300 K": -85, "600 K": -88, "900 K": -80}, "c": {"300 K": 16, "600 K": 34, "900 K": 49}}, "undoped_conductivity_over_relaxation_time_1e18_per_ohm_m_s": {"300 K": 7.1, "600 K": 10, "900 K": 14}, "undoped_conductivity_over_relaxation_time_by_axis_1e18_per_ohm_m_s": {"a": {"300 K": 5.7, "600 K": 8.6, "900 K": 13}, "c": {"300 K": 10, "600 K": 13, "900 K": 16}}, "undoped_carriers_of_each_sign_per_cm3": {"300 K": 3.4e+19, "600 K": 5.5e+19, "900 K": 8.7e+19}, "fermi_level_below_the_valence_band_top_eV": {"300 K": [0.13, 0.14, 0.24, 0.66], "600 K": [0.15, 0.16, 0.24, 0.65], "900 K": [0.17, 0.18, 0.24, 0.64]}, "conductivity_mass_in_electron_masses": {"300 K": [0.26, 0.26, 0.3, 0.45], "600 K": [0.29, 0.29, 0.32, 0.45], "900 K": [0.32, 0.32, 0.34, 0.46]}, "seebeck_mass_in_electron_masses": {"300 K": [0.3, 0.3, 0.39, 0.71], "600 K": [0.36, 0.36, 0.42, 0.73], "900 K": [0.43, 0.43, 0.47, 0.75]}, "highest_power_factor_over_relaxation_time_1e10_W_per_m_K2_s": {"300 K": 3.0, "600 K": 12, "900 K": 27}, "doping_at_that_power_factor_per_cm3": {"300 K": 2e+20, "600 K": 1e+21, "900 K": 1e+21}, "seebeck_coefficient_at_that_power_factor_microvolt_per_K": {"300 K": 39, "600 K": 43, "900 K": 66}, "overlap_of_these_bands_eV": 0.17}, "ground_state": {"method": "r²SCAN", "program": "our DFT code", "energy_above_hull_meV_per_atom": 0, "magnetic_order_without_4f_moments": "none"}, "notes_on_the_results": {"notes": ["The undoped crystal's own electrons and holes change the coefficient by 10 μV/K or more up to 10¹⁹ per cm³ at 300 K, up to 10²⁰ at 600 K and up to 10²⁰ at 900 K, and the second set's often at heavier doping and lower temperature too. Those values, of which some even have their sign reversed, hang on the overlap, and on giving electrons and holes the same relaxation time. r²SCAN can close a real gap. In our DFT code and without spin–orbit coupling, HSE06 gives these bands a gap of 0.07 eV.", "The bands have an overlap of 0.17 eV, against a gap or overlap of under 0.05 eV without spin–orbit coupling. A narrow gap or an overlap can change much with the method, and these results with it. The 4f electrons of Nd are held in the core. That leaves out their moments, which would scatter the carriers, and their levels, which may lie in the gap and trap them.", "Within 0.3 eV of their top, the valence bands have maxima at Γ (one valley) and at Γ (one valley, 0.21 eV lower).", "If the real crystal has a gap, even HSE06 may leave it too narrow or closed, since the structure was relaxed without one, which can move the bonds that set it.", "The undoped values hang on the overlap, and the coefficient above all on the assumption that electrons and holes have the same relaxation time. At 300, 600 and 900 K the two sets disagree even in its sign, so the bands alone don't settle it.", "The highest power factor is sought among the dopings of 10¹⁷ to 10²¹ per cm³ that give the coefficient the carriers' own sign, and leave the Fermi level within 0.5 eV of the overlap. At 600 and 900 K it is still rising at one of those limits. At 300, 600 and 900 K its coefficient is under 100 μV/K in size, so the carriers' own conduction of heat would leave a poor thermoelectric.", "The remaining notes are on the crystal's structure and ground state.", "The ground state's bands, in r²SCAN, touch or overlap only slightly, and that functional can close a real gap."]}, "run_times": {"this_property": ["VASP, r²SCAN single point, 3 runs (6 atoms): from 42 s (48 k-points, light settings) to 2.9 min (450 k-points) on 4 vCPUs (AMD EPYC), summing to 5.3 min.", "VASP, r²SCAN single point with band energies (6 atoms, 240 k-points, bands at 516 k-points): 4.3 min on 16 vCPUs (Intel Xeon).", "VASP, r²SCAN+SOC single point with band energies, 4 runs (6 atoms, 196 k-points): from 12 min (bands at 40 k-points) to 31 min (bands at 250 k-points) on 16 vCPUs, summing to 69 min.", "BoltzTraP2, band interpolation and Boltzmann transport (6 atoms, 12 bands, 468 irreducible k-points): 42 s on 4 vCPUs (AMD EPYC).", "BoltzTraP2, band interpolation and search for valleys (6 atoms, 12 bands, 468 irreducible k-points): 37 s on 4 vCPUs (AMD EPYC).", "Together these used 20 vCPU-hours."]}}